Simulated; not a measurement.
{"formula": "Cd3V2O8", "space_group": "Cmce", "property": "refractive index and optical absorption", "method": {"name": "r²SCAN by independent particles, moved to HSE06's gap, without excitons, local fields, phonons or spin–orbit coupling", "program": "dft", "known_error": "In our tests on 54 crystals with direct gaps over 1.2 eV, it missed the refractive index measured below the gap by 3% on average, while Abbe numbers were about a quarter too high, and absorption near the edge was often only half the measured."}, "notes": ["The onsets share the error of HSE06's gap. In our tests on 35 oxides of early transition metals to which it gave over 4 eV, HSE06's gap was always wider than the measured one, mostly an edge of absorption, by 1.0 eV on average.", "Coordinates of k are in the reciprocal axes of the conventional cell.", "The remaining notes are on the crystal's structure and ground state.", "In our tests on thirteen oxides of pentavalent V, the gap in r²SCAN was from 13% narrower than the measured one to 30% wider, and more often wider."], "values": {"refractive_index_at_long_wavelengths": 2.07, "electronic_permittivity": 4.29, "refractive_index_at_589_nm": 2.13, "refractive_index_at_589_nm_by_polarisation": {"along a": 2.16, "along b": 2.1, "along c": 2.13}, "birefringence_at_long_wavelengths": 0.056, "birefringence_at_589_nm": 0.059, "abbe_number": 24, "onset_of_direct_absorption_at_1_per_μm_eV": 4.5, "onset_above_band_gap_eV": 0.23, "onset_of_direct_absorption_at_10_per_μm_eV": 4.71, "direct_absorption_at_589_nm_per_μm": 0, "efficiency_of_an_ideal_solar_cell_0.5_μm_thick_by_direct_absorption_percent": 0.0}, "structure": {"cell": {"a": 6.55, "b": 12.08, "c": 8.766}, "sites": [["Cd", "4a", 0, 0, 0], ["Cd", "8e", 0.25, 0.1406, 0.25], ["V", "8f", 0, 0.1175, 0.6203], ["O", "8f", 0, 0.0012, 0.7461], ["O", "8f", 0, 0.238, 0.7239], ["O", "16g", 0.2127, 0.1168, 0.5099]], "relaxed_in": "r²SCAN", "starting_structure": "a calculated one from the Alexandria database"}, "ground_state": {"method": "r²SCAN", "program": "dft", "energy_above_hull_meV_per_atom": 1, "magnetic_order": "none"}, "notes_on_the_results": {"notes": ["Every transition is moved up by 1.10 eV, which makes the least direct gap 4.43 eV, as in HSE06. The band gap in HSE06 is 4.27 eV, and without phonons nothing is absorbed between the two.", "The transition across r²SCAN's least direct gap, at a point near k = (0, 0.67, 0), is forbidden or nearly so: its Kane energy 2|p|²/m is under 0.01 eV. The first transition at that point whose mean Kane energy is 1 eV or more lies 0.89 eV higher.", "Some polarisation reaches 1 per μm at 4.49 eV, and at 4.62 eV all of them do, a spread of 0.13 eV. By axis, it is first reached at 4.62 eV along a, 4.50 eV along b and 4.49 eV along c.", "Up to 11 eV, the mean ε₂, smoothed by 0.1 eV, has peaks of 4.6 at 5.4 eV and 6.8 at 7.5 eV."]}, "run_times": {"this_property": ["HSE06 single point with band energies (26 atoms, 3×3×3 k-mesh, bands at 6 k-points): 60 s on 16 vCPUs (Intel Xeon).", "r²SCAN single point with independent-particle optics (26 atoms, 72 k-points, 36-point k-mesh for the optics, 230 bands, k·p interpolation between the k-points): 2.8 min on 4 vCPUs (Intel Xeon).", "r²SCAN single point with independent-particle optics (26 atoms, 72 k-points, 1 k-point for the optics, 61 empty bands): 80 s on 4 vCPUs (Intel Xeon).", "Together these used 32 vCPU-minutes."]}}